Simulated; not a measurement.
{"formula": "Sr2InGa7", "space_group": "P-4m2", "property": "relaxed structure and formation energy", "method": {"name": "r²SCAN", "program": "dft", "known_error": "On alloys and other crystals with few anions or none in our tests, it missed measured formation enthalpies by 0.05 eV per atom and volumes by 1.5% on average. Its competing phases and elements may have used any of our builds. Put on one zero, their energies agreed within 0.13 meV per atom in nine of ten, but about one magnetic run in fifty ended in another state."}, "notes": ["A learned potential took the relaxation's first steps, and DFT finished it. No distortion of lower symmetry was looked for, except any that an order of spins or orbitals brings, so the crystal may be unstable against one.", "The hull is built from a list of measured and predicted phases of these elements, in the same method. Most of those were relaxed by a learned potential and then loosely by DFT, which in a few left the potential's cell as it was.", "The states at the Fermi level are averaged over about 0.1 eV.", "A label such as Ga1 counts that element's sites, in the structure's order.", "The formation energy is relative to fcc Sr (ferromagnetic in r²SCAN, unlike the real metal; the moments lower that metal by about 8 meV per Sr atom), tetragonal In and α-Ga.", "Our list of phases has no other structure of this formula, so none was compared."], "values": {"formation_energy_eV_per_atom": -0.458, "energy_above_hull_meV_per_atom": 12, "cohesive_energy_eV_per_atom": 3.04, "band_gap_eV": 0.0, "states_at_fermi_level_per_eV_per_atom": 0.23, "unenhanced_sommerfeld_coefficient_mJ_per_K2_per_mol_of_atoms": 0.54, "density_g_per_cm3": 5.9, "volume_Å3_per_atom": 21.92, "magnetic_order": "none", "dimensions_of_bonding": 3, "is_polar": false, "nearest_neighbours_Å": {"Ga–Ga": 2.5, "In–Ga": 2.72, "Sr–Ga": 3.41}, "neighbours": {"Sr": "14 Ga at 3.41 to 3.59 Å and 2 In at 3.59 Å", "In": "8 Ga (4 at 2.72 and 4 at 3.18 Å) and 4 Sr at 3.59 Å [distorted cuboctahedron]", "Ga1": "4 Ga at 2.72 Å, 4 In at 3.18 Å and 4 Sr at 3.59 Å [distorted cuboctahedron]", "Ga2 and Ga3": "8 Ga (4 at 2.64 and 4 at 3.18 Å) and 4 Sr at 3.46 Å [distorted cuboctahedron]", "Ga4": "5 Ga (1 at 2.50 and 4 at 2.64 Å) and 4 Sr at 3.41 Å", "Ga5": "3 Ga (1 at 2.50 and 2 at 2.72 Å), 2 In at 2.72 Å and 4 Sr at 3.42 Å"}, "lowest_mixture_of_other_formulas": [{"formula": "SrGa4", "space_group": "I4/mmm", "share_of_atoms": 0.875, "formation_energy_eV_per_atom": -0.479, "structure_is_from": "the Materials Project"}, {"formula": "SrIn4", "space_group": "I4/mmm", "share_of_atoms": 0.125, "formation_energy_eV_per_atom": -0.407, "structure_is_from": "the Materials Project"}], "energy_above_that_mixture_meV_per_atom": 12}, "structure": {"cell": {"a": 4.496, "c": 10.843}, "sites": [["Sr", "2g", 0, 0.5, 0.258], ["In", "1a", 0, 0, 0], ["Ga", "1b", 0.5, 0.5, 0], ["Ga", "1c", 0.5, 0.5, 0.5], ["Ga", "1d", 0, 0, 0.5], ["Ga", "2g", 0, 0.5, 0.6275], ["Ga", "2g", 0, 0.5, 0.8582]], "relaxed_in": "r²SCAN", "before_relaxation": {"source": "a calculated one from the Alexandria database", "space_group": "P-4m2", "cell": {"a": 4.544, "c": 11.019}, "sites": [["Sr", "2g", 0, 0.5, 0.258], ["In", "1a", 0, 0, 0], ["Ga", "1b", 0.5, 0.5, 0], ["Ga", "1c", 0.5, 0.5, 0.5], ["Ga", "1d", 0, 0, 0.5], ["Ga", "2g", 0, 0.5, 0.6272], ["Ga", "2g", 0, 0.5, 0.8581]]}}, "notes_on_the_results": {"notes": ["The relaxed crystal is itself among the listed phases, one from Alexandria.", "No moments survive from a start with parallel spins.", "Its electrons could fill whole bands, but these overlap the next by at least 0.89 eV."]}, "run_times": {"relaxation_and_ground_state": ["The learned potential PET-MAD, first guess at the structure, which DFT may not use (10 atoms): 17 s on 4 vCPUs (AMD EPYC).", "r²SCAN single point, 4 runs (10 atoms): from 12 s (144 k-points, light settings) to 24 s (384 k-points) on 4 vCPUs, summing to 75 s.", "r²SCAN relaxation, 2 runs (10 atoms): 12 s (192 k-points, 6 steps) and 15 s (384 k-points, 4 steps) on 16 vCPUs (AMD EPYC).", "r²SCAN single point with band energies (10 atoms, 196 k-points, bands at 121 k-points): 15 s on 16 vCPUs (AMD EPYC).", "Together these used 17 vCPU-minutes."]}}